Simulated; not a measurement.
{"material": "amorphous SiO₂/largely crystalline HfO₂ with an oxide layer of 75% Cs and 25% Ga", "family": "dipole layers between amorphous silica and largely crystalline hafnia", "design": {"dopant": "Ga", "codopant": "Cs", "share": 75}, "added_cations_1e14_per_cm2": {"Cs": 5.44, "Ga": 1.81}, "method": "Learned potentials made this structure. NEP89 quenched the two films, and PET-MAD relaxed them, and then, with every mass set to 25 u, melted the middle of the stack at 5000 K, held it at 3200 K for 4.5 ps, cooled it to 1400 K in 9 ps and then to 100 K, and relaxed it. r²SCAN at 500 eV (PAW, Γ point, dipole correction) then relaxed it for up to 12 steps, towards 0.12 eV/Å. Atoms tagged 0 stayed where the potentials put them, and those tagged 2 moved as one body. The undoped stacks' and crystalline oxides' values were calculated beforehand in the DFT code, with the same PAW files. A threshold shift is the vacuum step of a blank, which is the same stack with a layer of HfO₂, less this stack's.", "check_against_measurements": "This method missed its check: for six elements, differences between mean shifts were 0.32 V off, where 0.25 was allowed and predicting no change gives 0.44. That supports a large change's direction, and not its size. The other quantities are unchecked. No measured shift was compared for Cs. No measured shift was compared for Ga.", "limits": "There is no silicon channel, gate metal or fixed charge, and the layer was put at the interface by hand. The potentials have no explicit long-range electrostatics. PET-MAD's energies favour large dipoles more than r²SCAN's do, so it probably exaggerates differences between layers. The slab's free faces can set its gap. The melt's height is fixed by an assumed volume for each oxide, which the added thickness mostly repeats.", "note": "This is one small glass. Its step scatters from glass to glass by 0.6 to 1.2 V, depending on the layer, so only the mean of many is a prediction. A state's shares are as the DFT code divides it among the atoms, and another division would give other shares.", "zero_of_the_shifts": "The blank only adds HfO₂ to HfO₂, which should shift nothing, yet its vacuum step lies 0.26 ± 0.05 V from that of the stack with no layer, for an unknown cause. So the zero of these shifts is unsure by about that much, and those from the blank were mostly more negative than the measured ones.", "threshold_shift_of_all_cells_V": {"mean": -1.679, "standard_error": 0.126, "cells": 123, "mean_from_the_stack_with_no_layer": -1.419}, "r2SCAN": {"vacuum_step_hafnia_less_silica_eV": -1.404, "slab_gap_eV": 3.129, "highest_filled_state_shares": {"O": 0.9, "Si": 0.0, "Hf": 0.0, "Cs": 0.06, "Ga": 0.03}, "lowest_empty_state_shares": {"O": 0.49, "Si": 0.02, "Hf": 0.24, "Cs": 0.23, "Ga": 0.02}, "threshold_shift_V": -0.24, "largest_force_left_eV_per_angstrom": 0.083, "dopants": {"Cs": {"effective_coordination_number": 4.71, "oxygen_bond_angstrom": 3.038, "share_of_its_oxygens_on_Si": 0.48, "share_of_its_oxygens_on_Hf": 0.48}, "Ga": {"effective_coordination_number": 3.74, "oxygen_bond_angstrom": 1.841, "share_of_its_oxygens_on_Si": 0.38, "share_of_its_oxygens_on_Hf": 0.5}}, "Si_O_Si_bridges": 46, "oxygens_on_one_Si": 4, "O_O_bonds": 0}, "structure_from_the_learned_potentials": {"cell_angstrom": [10.5, 10.5, 30.0], "elements": "O Si Si O O Si Si O O Si O O Si O O O O O Si O O O O O O O O O Si O O Si O O O Si Si O O O Si O O O Si O O Si O O Si Si Si O Si O O O O Si O O Si Si Si O Si Si O O O O O O Hf O Hf Hf O O O O Hf Hf O Hf O O O O O O Hf Hf O O Hf Hf O O Hf O O Hf Hf O O O O Hf Hf O O Hf O O Hf O O O O O Hf O O Hf O Hf O Hf O O O O Hf O O O Hf O O O O Hf Cs O Ga Ga Cs Cs O O O O Cs Cs O Cs", "tags": "01110100000101101000111101010101000000001111011110100011100101011101100111221122212122111222121122112212222111121121112212121211122222121122112111111111111111", "positions_angstrom": [[0.079, 10.281, 7.656], [7.664, 3.183, 11.692], [5.724, 6.17, 9.919], [1.227, 3.62, 9.813], [1.404, 2.57, 7.452], [6.63, 3.574, 8.999], [5.028, 10.358, 7.021], [2.867, 2.865, 5.342], [10.083, 4.404, 7.676], [9.795, 4.608, 6.065], [2.537, 8.238, 8.425], [7.762, 3.099, 10.06], [1.362, 2.436, 5.831], [8.253, 7.654, 11.305], [4.601, 0.872, 10.954], [9.0, 10.304, 5.497], [6.696, 9.799, 10.757], [5.268, 10.115, 8.6], [1.043, 3.939, 8.252], [8.203, 4.44, 5.713], [8.624, 9.173, 9.166], [4.419, 8.884, 13.539], [0.807, 2.207, 11.896], [0.646, 8.963, 10.099], [4.459, 1.349, 6.717], [10.205, 10.276, 12.186], [0.972, 0.906, 5.441], [4.223, 8.851, 10.789], [0.024, 10.211, 6.019], [1.458, 4.855, 12.125], [4.045, 9.175, 6.488], [4.803, 2.469, 11.068], [6.815, 3.069, 7.496], [0.403, 8.743, 5.498], [2.076, 5.134, 7.858], [9.358, 0.05, 8.709], [3.682, 5.298, 8.079], [0.218, 3.483, 5.304], [10.279, 6.094, 5.615], [7.656, 1.917, 5.378], [3.558, 8.585, 12.267], [0.466, 7.514, 12.312], [5.913, 5.978, 11.495], [3.329, 3.073, 11.538], [0.621, 7.326, 6.238], [4.17, 5.658, 9.596], [6.343, 7.616, 9.432], [5.17, 10.028, 10.22], [8.664, 1.934, 12.158], [2.228, 7.192, 6.027], [0.686, 9.049, 11.726], [4.264, 2.882, 6.188], [7.805, 0.562, 6.242], [8.265, 0.832, 7.788], [9.999, 1.274, 11.508], [5.231, 2.994, 9.616], [6.618, 5.174, 8.984], [6.435, 10.212, 6.238], [4.238, 3.925, 7.446], [1.559, 6.43, 11.678], [4.31, 6.599, 7.326], [1.321, 6.503, 10.078], [3.308, 7.849, 7.036], [1.734, 3.438, 11.325], [1.142, 7.785, 9.084], [9.852, 1.014, 9.921], [7.058, 3.302, 5.926], [7.527, 8.491, 10.157], [2.992, 7.01, 12.17], [5.545, 3.432, 5.309], [0.199, 7.421, 7.822], [8.176, 4.542, 12.334], [9.654, 7.429, 20.995], [4.613, 5.996, 18.841], [4.199, 3.738, 23.17], [0.317, 3.741, 24.645], [5.849, 8.94, 20.581], [3.11, 7.249, 19.417], [5.614, 5.493, 22.687], [3.085, 5.488, 22.882], [2.759, 0.237, 24.693], [1.884, 5.836, 18.836], [6.863, 1.987, 24.271], [0.737, 5.438, 20.426], [8.336, 5.488, 22.882], [6.864, 8.987, 24.271], [2.537, 0.41, 17.376], [1.942, 8.873, 18.927], [9.641, 3.734, 20.949], [8.008, 7.236, 24.694], [5.568, 3.741, 24.642], [5.612, 1.991, 22.685], [0.508, 2.047, 20.615], [1.614, 8.986, 24.272], [7.916, 0.587, 17.4], [9.895, 1.838, 18.92], [1.613, 5.487, 24.273], [4.2, 7.238, 23.172], [9.7, 0.196, 21.039], [8.924, 3.507, 17.078], [1.613, 1.987, 24.27], [0.318, 0.241, 24.644], [4.577, 1.62, 18.917], [9.451, 3.738, 23.17], [9.45, 7.24, 23.171], [0.317, 7.242, 24.647], [0.363, 1.992, 22.687], [1.72, 0.417, 20.412], [7.358, 8.777, 19.03], [8.333, 7.09, 19.576], [5.596, 5.562, 20.485], [3.086, 8.987, 22.882], [10.489, 0.745, 16.1], [8.665, 3.793, 19.038], [8.009, 0.237, 24.693], [1.654, 3.613, 20.35], [8.372, 0.198, 19.281], [4.844, 3.738, 20.965], [2.758, 7.235, 24.695], [3.085, 1.99, 22.881], [9.744, 5.627, 19.028], [8.335, 8.989, 22.882], [3.324, 0.099, 19.172], [2.759, 3.737, 24.696], [1.686, 7.273, 20.916], [9.449, 0.239, 23.169], [7.36, 2.393, 19.623], [5.663, 1.876, 20.535], [7.259, 5.275, 19.313], [4.199, 0.239, 23.17], [5.567, 0.242, 24.643], [0.364, 5.492, 22.688], [8.336, 1.989, 22.881], [5.567, 7.241, 24.646], [0.584, 9.046, 20.546], [0.364, 8.991, 22.686], [4.424, 0.151, 21.068], [6.909, 0.152, 20.688], [6.864, 5.487, 24.272], [5.614, 8.991, 22.688], [4.383, 7.239, 21.072], [6.904, 7.176, 20.951], [8.009, 3.737, 24.695], [0.862, 9.766, 17.213], [4.74, 5.735, 14.147], [7.36, 6.894, 14.091], [9.259, 1.737, 16.914], [7.523, 6.319, 12.422], [2.491, 0.857, 14.376], [7.548, 9.804, 13.58], [2.158, 9.494, 12.226], [4.508, 8.94, 19.035], [9.921, 9.253, 18.824], [1.193, 8.461, 15.977], [5.59, 8.929, 16.386], [9.927, 6.103, 15.326], [6.061, 2.812, 12.086], [3.145, 3.686, 17.669]]}, "structure_after_r2SCAN": {"cell_angstrom": [10.5, 10.5, 30.0], "elements": "O Si Si O O Si Si O O Si O O Si O O O O O Si O O O O O O O O O Si O O Si O O O Si Si O O O Si O O O Si O O Si O O Si Si Si O Si O O O O Si O O Si Si Si O Si Si O O O O O O Hf O Hf Hf O O O O Hf Hf O Hf O O O O O O Hf Hf O O Hf Hf O O Hf O O Hf Hf O O O O Hf Hf O O Hf O O Hf O O O O O Hf O O Hf O Hf O Hf O O O O Hf O O O Hf O O O O Hf Cs O Ga Ga Cs Cs O O O O Cs Cs O Cs", "tags": "01110100000101101000111101010101000000001111011110100011100101011101100111221122212122111222121122112212222111121121112212121211122222121122112111111111111111", "positions_angstrom": [[0.079, 10.281, 7.656], [7.639, 3.087, 11.684], [5.735, 6.148, 9.914], [1.212, 3.591, 9.808], [1.404, 2.57, 7.452], [6.618, 3.526, 9.01], [5.028, 10.358, 7.021], [2.867, 2.865, 5.342], [10.083, 4.404, 7.676], [9.795, 4.608, 6.065], [2.537, 8.238, 8.425], [7.74, 3.001, 10.055], [1.362, 2.436, 5.831], [8.24, 7.616, 11.339], [4.557, 0.813, 10.931], [9.0, 10.304, 5.497], [6.681, 9.76, 10.786], [5.268, 10.115, 8.6], [1.043, 3.939, 8.252], [8.203, 4.44, 5.713], [8.624, 9.18, 9.199], [4.385, 8.798, 13.547], [0.784, 2.171, 11.906], [0.638, 8.929, 10.09], [4.459, 1.349, 6.717], [10.227, 10.227, 12.193], [0.972, 0.906, 5.441], [4.24, 8.777, 10.781], [0.024, 10.211, 6.019], [1.44, 4.804, 12.117], [4.045, 9.175, 6.488], [4.776, 2.401, 11.047], [6.815, 3.069, 7.496], [0.403, 8.743, 5.498], [2.076, 5.134, 7.858], [9.358, 0.05, 8.709], [3.682, 5.298, 8.079], [0.218, 3.483, 5.304], [10.279, 6.094, 5.615], [7.656, 1.917, 5.378], [3.565, 8.499, 12.252], [0.461, 7.456, 12.291], [5.893, 5.955, 11.489], [3.311, 3.027, 11.515], [0.621, 7.326, 6.238], [4.181, 5.646, 9.588], [6.376, 7.582, 9.428], [5.166, 9.98, 10.222], [8.642, 1.85, 12.166], [2.228, 7.192, 6.027], [0.687, 8.986, 11.712], [4.264, 2.882, 6.188], [7.805, 0.562, 6.242], [8.265, 0.832, 7.788], [9.989, 1.218, 11.516], [5.212, 2.945, 9.603], [6.637, 5.127, 9.021], [6.435, 10.212, 6.238], [4.238, 3.925, 7.446], [1.554, 6.378, 11.67], [4.31, 6.599, 7.326], [1.336, 6.468, 10.065], [3.308, 7.849, 7.036], [1.716, 3.388, 11.316], [1.149, 7.758, 9.083], [9.864, 0.997, 9.926], [7.058, 3.302, 5.926], [7.533, 8.472, 10.185], [2.996, 6.929, 12.159], [5.545, 3.432, 5.309], [0.199, 7.421, 7.822], [8.149, 4.455, 12.311], [8.888, 6.877, 20.964], [3.835, 5.425, 18.822], [3.427, 3.191, 23.144], [-0.455, 3.194, 24.618], [5.072, 8.392, 20.552], [2.339, 6.701, 19.375], [4.842, 4.946, 22.661], [2.312, 4.94, 22.856], [1.987, -0.311, 24.666], [1.099, 5.292, 18.802], [6.09, 1.44, 24.244], [-0.037, 4.905, 20.398], [7.564, 4.941, 22.856], [6.091, 8.439, 24.244], [1.778, -0.142, 17.34], [1.168, 8.33, 18.893], [8.87, 3.184, 20.922], [7.236, 6.689, 24.668], [4.796, 3.194, 24.616], [4.84, 1.444, 22.658], [-0.248, 1.516, 20.597], [0.842, 8.438, 24.246], [7.205, 0.046, 17.382], [9.146, 1.321, 18.889], [0.841, 4.94, 24.246], [3.428, 6.691, 23.145], [8.926, -0.339, 21.01], [8.097, 2.979, 17.062], [0.841, 1.44, 24.244], [-0.455, -0.307, 24.617], [3.811, 1.071, 18.88], [8.678, 3.191, 23.144], [8.677, 6.692, 23.144], [-0.455, 6.695, 24.62], [-0.41, 1.444, 22.66], [0.945, -0.122, 20.368], [6.605, 8.246, 19.028], [7.556, 6.539, 19.561], [4.816, 5.012, 20.463], [2.314, 8.44, 22.856], [9.752, 0.263, 16.069], [7.879, 3.249, 19.026], [7.237, -0.311, 24.667], [0.891, 3.081, 20.341], [7.604, -0.335, 19.284], [4.074, 3.187, 20.94], [1.986, 6.687, 24.668], [2.313, 1.442, 22.855], [8.963, 5.076, 19.005], [7.563, 8.441, 22.856], [2.561, -0.458, 19.129], [1.987, 3.19, 24.67], [0.928, 6.728, 20.886], [8.677, -0.309, 23.143], [6.587, 1.832, 19.6], [4.88, 1.329, 20.508], [6.483, 4.714, 19.32], [3.426, -0.309, 23.143], [4.795, -0.305, 24.617], [-0.408, 4.945, 22.662], [7.563, 1.442, 22.854], [4.794, 6.694, 24.619], [-0.18, 8.507, 20.516], [-0.408, 8.444, 22.66], [3.644, -0.403, 21.029], [6.126, -0.391, 20.668], [6.092, 4.94, 24.246], [4.842, 8.444, 22.661], [3.61, 6.696, 21.037], [6.131, 6.631, 20.926], [7.237, 3.19, 24.668], [0.073, 9.25, 17.188], [4.721, 5.333, 14.037], [7.271, 6.659, 14.113], [8.534, 1.232, 16.931], [7.5, 6.242, 12.41], [2.049, 0.526, 14.543], [7.696, 9.52, 13.837], [2.166, 9.409, 12.203], [3.755, 8.386, 18.979], [9.157, 8.735, 18.806], [0.332, 7.954, 15.937], [5.135, 8.605, 16.335], [9.501, 5.414, 15.411], [6.033, 2.74, 12.069], [2.372, 3.15, 17.602]]}, "run_times": ["melt and quench of 2 cells with the learned potential PET-MAD, 64 runs (158 atoms): 3,193 to 6,081 s each on 4 vCPUs (AMD EPYC).", "r²SCAN relaxation, 125 runs (158 atoms): 126 to 1,366 s each on 16 vCPUs (AMD EPYC, Intel Xeon).", "HSE06 single point, 4 runs (158 atoms): 643 to 978 s each on 16 vCPUs (AMD EPYC, Intel Xeon)."]}